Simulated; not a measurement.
{"formula": "Sr8AuGa2", "space_group": "C2/m", "property": "electric field gradients and quadrupole couplings", "method": {"name": "r²SCAN", "program": "dft", "known_error": "In our tests on 74 crystals, 83 quadrupole couplings of various elements lay typically 10% from the measured ones, and within 25% four times in five, though small ones can be far off."}, "notes": ["The gradients are for atoms at rest. Vzz is the tensor's principal value of largest size. A coupling is the size of eQVzz/h, for the isotope's tabulated quadrupole moment Q (Stone, IAEA, INDC(NDS)-0833, 2021). A site's number counts its element's sites in the structure's order. The gradients are calculated with harder PAW data than usual, which can change the gradients at elements other than Au by about a tenth.", "Spin–orbit coupling is left out, which can move the gradients at and beside Au. In our tests it moved some heavy elements' by next to nothing, and Bi's in Bi₂Se₃ by over half."], "caution": "Some of these results are doubtful; see the notes after them.", "values": {"sites": {"Sr1": {"Vzz_1e21_V_per_m2": -4.25, "asymmetry": 0.97, "isotope": "87Sr", "quadrupole_coupling_size_MHz": 31.3, "highest_NQR_line_MHz": 4.8}, "Sr2": {"Vzz_1e21_V_per_m2": -1.05, "asymmetry": 0.67, "isotope": "87Sr", "quadrupole_coupling_size_MHz": 7.76, "highest_NQR_line_MHz": 1.24}, "Sr3": {"Vzz_1e21_V_per_m2": 2.04, "asymmetry": 0.02, "isotope": "87Sr", "quadrupole_coupling_size_MHz": 15.1, "highest_NQR_line_MHz": 2.51}, "Sr4": {"Vzz_1e21_V_per_m2": 3.35, "asymmetry": 0.88, "isotope": "87Sr", "quadrupole_coupling_size_MHz": 24.7, "highest_NQR_line_MHz": 3.85}, "Ga": {"Vzz_1e21_V_per_m2": -4.91, "asymmetry": 0.7, "isotope": "69Ga", "quadrupole_coupling_size_MHz": 20.3, "highest_NQR_line_MHz": 10.9}}}, "structure": {"cell": {"a": 20.302, "b": 5.553, "c": 7.707, "beta": 106.22}, "sites": [["Sr", "4i", 0.0946, 0, 0.4327], ["Sr", "4i", 0.165, 0, 0.9629], ["Sr", "4i", 0.2891, 0, 0.6804], ["Sr", "4i", 0.4639, 0, 0.1988], ["Au", "2a", 0, 0, 0], ["Ga", "4i", 0.3136, 0, 0.2849]], "relaxed_in": "r²SCAN", "starting_structure": "a calculated one from the Alexandria database"}, "ground_state": {"method": "r²SCAN", "program": "dft", "energy_above_hull_meV_per_atom": 45, "magnetic_order": "none"}, "notes_on_the_results": {"notes": ["By Löwdin's projections, Au's d orbitals hold 9.67 electrons, and dxy + dx²−y² − (dxz + dyz)/2 − dz² is 0.00, with z along the axis of Vzz. These counts move charge from anions to cations, so they compare only between sites with like neighbours, and to about 0.03 electron. A positive imbalance makes Vzz more positive, but uneven p orbitals, which aren't counted, often outweigh it.", "At Sr1, Sr2, Sr3, Sr4 and Ga, a coarser mesh of k-points may change the gradient by up to a quarter, or by 0.04 × 10²¹ V/m² where it is small.", "Where the asymmetry is near 1, Vzz's sign and axis say little."]}, "run_times": {"this_property": ["r²SCAN single point with electric field gradients, 2 runs (11 atoms, 800 eV cutoff): 45 s (243 k-points) and 1.7 min (540 k-points) on 16 vCPUs (AMD EPYC).", "r²SCAN single point (11 atoms, 243 k-points): 19 s on 16 vCPUs (AMD EPYC).", "Together these used 45 vCPU-minutes."]}}